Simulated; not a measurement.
{"formula": "Sr4Fe3MoO12", "space_group": "P4/mmm", "property": "magnetocrystalline anisotropy and orbital moments", "method": {"name": "r²SCAN with spin–orbit coupling, by second variation with a local stand-in for r²SCAN's exchange–correlation kernel in the spins' response", "program": "dft", "known_error": "On insulators with first-row d³ or high-spin d⁵ ions in our tests, it missed the measured anisotropy by up to 0.35 meV per magnetic atom."}, "notes": ["These values belong to the calculated collinear order, which may well not be the real one, and another order would have others.", "The finest k-mesh has 1,960 points, with 137 empty bands and a smearing of 0.1 eV.", "In the calculated order, spins are parallel out to 3.90 Å, and opposed in all of the Fe1–Fe2 pairs at 3.96 Å and in none of the Fe1–Fe1 pairs at 5.52 Å. An element's sites are numbered as they come in the structure. The real crystal's pattern can be another.", "The remaining notes are on the crystal's structure and ground state.", "In our tests on oxides, the gap in r²SCAN with a U missed measured ones by 0.5 eV on average, and was about as often too wide as too narrow.", "r²SCAN+U can choose the wrong magnetic order, or give one to a crystal that really has none."], "caution": "Some of these results are doubtful; see the notes after them.", "values": {"anisotropy_constant_MJ_per_m3": null}, "structure": {"cell": {"a": 5.517, "c": 7.929}, "sites": [["Sr", "4i", 0, 0.5, 0.236], ["Fe", "1a", 0, 0, 0], ["Fe", "1b", 0, 0, 0.5], ["Fe", "1c", 0.5, 0.5, 0], ["Mo", "1d", 0.5, 0.5, 0.5], ["O", "2g", 0, 0, 0.2476], ["O", "2h", 0.5, 0.5, 0.2606], ["O", "4j", 0.2577, 0.2577, 0], ["O", "4k", 0.2565, 0.2565, 0.5]], "relaxed_in": "r²SCAN+U (U = 2.5 eV on Fe and 2.7 eV on Mo)", "starting_structure": "a calculated one from the Materials Project"}, "ground_state": {"method": "r²SCAN+U", "program": "dft", "energy_above_hull_meV_per_atom": 8, "magnetic_order": "ferrimagnetic"}, "notes_on_the_results": {"notes": ["None of the figures below is given as a value, since r²SCAN loses the gap that the crystal has in its ground state.", "Spin–orbit coupling is added to the collinear state by second variation. In r²SCAN the spin moments within atomic spheres are Fe1 3.67, Fe2 −3.86, Fe3 3.36, O2 0.08, O3 0.17, O4 −0.09 μB. This calculation leaves out the U, so its moments and gap differ from the ground state's. The net spin moment gives μ₀M = 0.19 T.", "The easy axis comes out as c. Spins at right angles to it, along a, cost 0.053 meV per magnetic atom more, so K = 0.106 MJ/m³, to within about 0.009 from the k-points and their smearing.", "Orbital moments within atomic spheres, in second variation, with the spins along c and then along a, and positive where parallel to the atom's spin: Fe1 0.009 and 0.012; Fe2 0.012 and 0.015; Fe3 0.002 and 0.012; O3 0.003 and 0.001 μB."]}, "run_times": {"this_property": ["r²SCAN single point with force-theorem magnetic anisotropy (20 atoms, 64 k-points, spin-polarised): 78 s on 4 vCPUs (AMD EPYC).", "r²SCAN single point with force-theorem magnetic anisotropy, 2 runs (20 atoms, 245 k-points, spin-polarised): 45 s and 3.1 min (1,960-point k-mesh for the non-self-consistent bands) on 16 vCPUs (AMD EPYC).", "pymatgen, Ewald sums of magnetic dipoles: 1 s on 4 vCPUs (AMD EPYC).", "Together these used 67 vCPU-minutes."]}}